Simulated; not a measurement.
{"formula": "Ti4Ir5Cu", "space_group": "P4/mmm", "property": "relaxed structure and formation energy", "method": {"name": "r²SCAN", "program": "dft", "known_error": "On alloys and other crystals with few anions or none in our tests, it missed measured formation enthalpies by 0.05 eV per atom and volumes by 1.5% on average. Its competing phases and elements may have used any of our builds. Put on one zero, their energies agreed within 0.13 meV per atom in nine of ten, but about one magnetic run in fifty ended in another state."}, "notes": ["A learned potential took the relaxation's first steps, and DFT finished it. No distortion of lower symmetry was looked for, except any that an order of spins or orbitals brings, so the crystal may be unstable against one.", "The values with spin–orbit coupling rest on a further run, with no atom moved. All the others leave it out.", "The hull is built from a list of measured and predicted phases of these elements, in the same method. Most of those were relaxed by a learned potential and then loosely by DFT, which in a few left the potential's cell as it was.", "In our tests the cohesive energies of 22 transition metals missed by 0.4 eV per atom on average, and a compound carries its elements' errors in proportion.", "The states at the Fermi level are averaged over about 0.1 eV.", "A label such as Ti1 counts that element's sites, in the structure's order.", "The formation energy is relative to ω-Ti (lower in r²SCAN than its usual form), fcc Ir and fcc Cu.", "Our list of phases has no other structure of this formula, so none was compared."], "caution": "Some of these results are doubtful; see the notes after them.", "structure": {"cell": {"a": 3.156, "c": 14.557}, "sites": [["Ti", "2g", 0, 0, 0.1029], ["Ti", "2g", 0, 0, 0.314], ["Ir", "1c", 0.5, 0.5, 0], ["Ir", "2h", 0.5, 0.5, 0.2031], ["Ir", "2h", 0.5, 0.5, 0.4031], ["Cu", "1b", 0, 0, 0.5]], "relaxed_in": "r²SCAN", "before_relaxation": {"source": "a calculated one from the Alexandria database", "space_group": "P4/mmm", "cell": {"a": 3.182, "c": 14.619}, "sites": [["Ti", "2g", 0, 0, 0.103], ["Ti", "2g", 0, 0, 0.3128], ["Ir", "1c", 0.5, 0.5, 0], ["Ir", "2h", 0.5, 0.5, 0.203], ["Ir", "2h", 0.5, 0.5, 0.4026], ["Cu", "1b", 0, 0, 0.5]]}}, "values": {"formation_energy_eV_per_atom": -0.781, "energy_above_hull_meV_per_atom": 61, "cohesive_energy_eV_per_atom": 6.61, "band_gap_eV": 0.0, "states_at_fermi_level_per_eV_per_atom": 0.69, "unenhanced_sommerfeld_coefficient_mJ_per_K2_per_mol_of_atoms": 1.62, "density_g_per_cm3": 13.92, "volume_Å3_per_atom": 14.5, "magnetic_order": "none", "formation_energy_with_spin_orbit_eV_per_atom": -0.774, "band_gap_with_spin_orbit_eV": 0.0, "states_at_fermi_level_with_spin_orbit_per_eV_per_atom": 0.67, "dimensions_of_bonding": 3, "is_polar": false, "nearest_neighbours_Å": {"Ti–Ir": 2.58, "Ir–Cu": 2.64}, "neighbours": {"Ti1": "8 Ir (4 at 2.67 and 4 at 2.69 Å) and 6 Ti (1 at 3.00, 1 at 3.07 and 4 at 3.16 Å)", "Ti2": "8 Ir (4 at 2.58 and 4 at 2.75 Å), 1 Cu at 2.71 Å and 5 Ti (1 at 3.07 and 4 at 3.16 Å)", "Ir1": "8 Ti at 2.69 Å and 6 Ir (2 at 2.96 and 4 at 3.16 Å)", "Ir2": "8 Ti (4 at 2.67 and 4 at 2.75 Å) and 6 Ir (1 at 2.91, 1 at 2.96 and 4 at 3.16 Å)", "Ir3": "4 Ti at 2.58 Å, 4 Cu at 2.64 Å and 2 Ir at 2.82 and 2.91 Å", "Cu": "8 Ir at 2.64 Å and 2 Ti at 2.71 Å"}, "shortest_distances_of_other_pairs_Å": {"Cu–Cu": 3.16}, "lowest_mixture_of_other_formulas": [{"formula": "Ti3Ir4", "space_group": "P-1", "share_of_atoms": 0.7, "formation_energy_eV_per_atom": -0.93, "structure_is_by_analogy": true}, {"formula": "TiIr", "space_group": "Cmmm", "share_of_atoms": 0.2, "formation_energy_eV_per_atom": -0.957, "structure_is_from": "OQMD"}, {"formula": "Cu", "share_of_atoms": 0.1}], "energy_above_that_mixture_meV_per_atom": 61}, "notes_on_the_results": {"notes": ["In a separate calculation of its elastic constants at 0 K, a strain lowered the structure's energy, so it came out mechanically unstable. These values are for it undistorted.", "No lower state came from starting with parallel or opposed spins."]}, "run_times": {"relaxation_and_ground_state": ["The learned potential PET-MAD, first guess at the structure, which DFT may not use (10 atoms): 14 s on 4 vCPUs (AMD EPYC).", "r²SCAN single point, 7 runs (10 atoms): from 12 s (256 k-points, light settings) to 25 s (256 k-points, spin-polarised, light settings) on 4 vCPUs (AMD EPYC), summing to 2.4 min.", "r²SCAN single point, 4 runs (20 atoms, 128 k-points, spin-polarised, light settings): 13 to 28 s each on 16 vCPUs (AMD EPYC), summing to 75 s.", "r²SCAN relaxation (10 atoms, 288 k-points, 5 steps): 5 s on 16 vCPUs (AMD EPYC).", "r²SCAN single point with band energies (10 atoms, 324 k-points, bands at 162 k-points): 10 s on 16 vCPUs (AMD EPYC).", "r²SCAN single point with density of states (10 atoms, 162 k-points, 1,296-point k-mesh for the density of states): 19 s on 4 vCPUs (AMD EPYC).", "r²SCAN+SOC single point with density of states (10 atoms, 162 k-points, 1,296-point k-mesh for the density of states): 30 s on 16 vCPUs (AMD EPYC).", "Together these used 44 vCPU-minutes."]}}